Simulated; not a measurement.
{"formula": "Mo2Ni3Si", "space_group": "P6_3/mmc", "property": "electric field gradients and quadrupole couplings", "method": {"name": "r²SCAN", "program": "our DFT code", "known_error": "In our tests on 74 crystals, none a known magnet or with a U, 83 quadrupole couplings lay typically 10% from the measured ones, but small ones can be far off, and in four salts with nearly degenerate d orbitals Fe's Mössbauer splittings were mostly 1.6 to 3 times too large."}, "notes": ["The gradients are for atoms at rest. Vzz is the tensor's principal value of largest size. A coupling is the size of eQVzz/h, for the isotope's tabulated quadrupole moment Q (Stone, IAEA, INDC(NDS)-0833, 2021).", "The gradient at Ni is less sure than the known error says. In our repeats of gradients over 0.3 × 10²¹ V/m² that passed our other checks, our DFT code's and VASP's sizes differed by over a quarter at 17 of 48 sites of Ni and 12 of 44 of Ir, against 4% of all others."], "caution": "Some of these results are doubtful; see the notes after them.", "values": {"sites": {"Mo": {"Vzz_1e21_V_per_m2": -6.43, "asymmetry": 0.0, "Vzz_axis": "along c (towards a neighbouring Mo)", "isotope": "95Mo", "quadrupole_coupling_size_MHz": 3.42, "highest_NQR_line_MHz": 1.03}, "Ni": {"Vzz_1e21_V_per_m2": 1.38, "asymmetry": 0.62, "isotope": "61Ni", "quadrupole_coupling_size_MHz": 5.41, "highest_NQR_line_MHz": 2.87}, "Si": {"Vzz_1e21_V_per_m2": -1.65, "asymmetry": 0.0}}}, "structure": {"cell": {"a": 4.725, "c": 7.468}, "sites": [["Mo", "4f", "1/3", "2/3", 0.0661], ["Ni", "6h", 0.8304, 0.6608, 0.25], ["Si", "2a", 0, 0, 0]], "relaxed_in": "r²SCAN", "starting_structure": "a calculated one from the Materials Project"}, "ground_state": {"method": "r²SCAN", "program": "our DFT code", "energy_above_hull_meV_per_atom": 7, "magnetic_order": "antiferromagnetic", "kind_of_order_is_decided_in_this_method": false}, "notes_on_the_results": {"notes": ["By Löwdin's projections, Mo's d orbitals hold 5.39 electrons, and dxy + dx²−y² − (dxz + dyz)/2 − dz² is −0.10, with z along the axis of Vzz. These counts move charge from anions to cations, so they compare only between sites with like neighbours, and to about 0.03 electron. A positive imbalance makes Vzz more positive, but uneven p orbitals, which aren't counted, often outweigh it.", "At Ni and Si, a coarser mesh of k-points may change the gradient by up to a quarter, or by 0.04 × 10²¹ V/m² where it is small.", "The gradients are those of the magnetic state, whose order, uneven filling of the orbitals or slight distortion can give a site a gradient or an asymmetry that the structure's symmetry forbids. Where it makes a site's atoms differ, the largest is given. Vzz runs from −6.43 to −5.92 at Mo. An NQR line leaves out the hyperfine field of that order, which would split it.", "The remaining notes are on the crystal's structure and ground state.", "The crystal lies 7 meV per atom above another structure of this formula, one from our own calculations in space group R-3m.", "The magnetic order is undecided, since the lowest states are too close to rank with confidence. DFT often gives a metal weak moments that the real one lacks, so this one's may not be real."]}, "run_times": {"this_property": ["Our DFT code, r²SCAN single point with electric field gradients, 2 runs (24 atoms, spin-polarised): 32 s (432 k-points) and 95 s (960 k-points) on 16 vCPUs.", "Our DFT code, r²SCAN single point (24 atoms, 484 k-points, spin-polarised): 45 s on 16 vCPUs (AMD EPYC).", "Together these used 46 vCPU-minutes."]}}